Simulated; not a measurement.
{"property": "adsorption energy", "adsorbate": "SiH(NMe2)3", "adsorbate_name": "tris(dimethylamino)silane", "adsorbate_formula": "C6H19N3Si", "surface": "dried amorphous SiO₂, with strained, exposed Si and 1.4 free OH per nm²", "series": ["Adsorption of the dimethylaminosilanes on dried amorphous SiO₂, with strained, exposed Si and 1.4 free OH per nm², changing the number of amino groups", "Adsorption of SiH(NMe2)3 on amorphous SiO₂, changing how the surface is ended"], "definition": "The energy of the slab with one adsorbate, less those of the relaxed clean slab and the free adsorbate, so that a negative one means binding. It has no zero-point, thermal or spin–orbit term.", "method": "Plane-wave PAW DFT, with a dipole correction and Gaussian smearing of 0.01 eV, extrapolated to none. r²SCAN+rVV10 relaxed the slabs at a cutoff of 570 eV with the Γ point. rev-vdW-DF2, RPBE-D3, HSE06-D3 and ωB97M-V are self-consistent single points on those structures, at 510 eV (570 for ωB97M-V). D3 is the dftd3 library's, with zero damping for RPBE and Becke–Johnson damping for HSE06. The free adsorbate is in a box, at Γ, relaxed from a conformer that the learned potential OrbMol chose. The DFT code's cutoffs are the middle of a smooth edge, and its single points have its search for lower electronic states. The slab's runs have no spin, and that with the adsorbate was tested for a magnetic state.", "slab": "The slab was cut from a glass that the learned potential PET-MAD-S 1.6 quenched from the melt, and that r²SCAN+rVV10 relaxed to zero stress. Its lower part is held, and the cut bonds there are capped with H or OH. That potential chose which silanols to condense, and annealed the top, and r²SCAN+rVV10 then chose among several forms. Its cell has 58 O, 29 Si and 8 H, and one adsorbate on one side, which is 0.69 per nm².", "search": "The learned potential PET-MAD with D3 and another learned potential proposed poses from 240 starts and 48 further moves. DFT took a few steps in 13 trials, and went on to relax 7. The search was for the whole molecule, and didn't look for its reactions, whose products may lie much lower. Starts were put in contact, so a barrier may lie between the gas and a structure here.", "known_errors": "Against 14 measured energies of small molecules on hydroxylated silica, r²SCAN+rVV10 failed our check. It missed them by 0.51 eV on average (95% of their mean), mostly binding too strongly, and changes between like cases by 0.30 eV (326%). The other methods' errors in the energies were 83% in rev-vdW-DF2, 78% in RPBE-D3, 101% in HSE06-D3 and 93% in ωB97M-V. All but one of those cases set a powder against the best site of a small patch of glass, which has deep hollows and strained Si. They leave out additions across a Si–O bond, by a rule made after the first results. On quartz, the one crystal, r²SCAN+rVV10's error was 5%. None of those adsorbates had Si. In 76 adsorptions of molecules on silicon and, less often, its oxide and nitride, mostly weak ones, the mean differences from our values corrected to CCSD(T) were 8% (0.05 eV) for r²SCAN+rVV10, 10% for rev-vdW-DF2, 12% for ωB97M-V, 15% for RPBE-D3 and 17% for HSE06-D3. In 70 random cases, two searches that were at least as thorough as this one differed by over 0.05 eV in five (by up to 1.2 eV, or about 50%), and in a sixth only one of them found a minimum with the molecule whole. So a lower structure is missed in a few per cent or more. In 25 cases, 1.3 to 2 times the area moved the energy by 0.02 eV on average (1%), and 0.19 at most. In 27 cases on nine crystalline faces, a slab half as thick again moved it by 0.01 eV on average (1%) and 0.08 at most, but on rutile TiO₂(110) the thickness moved it by up to 0.3 eV (12%). ", "notes": ["This is one patch of 1.5 nm² of one glass, whose sites differ from each other and from other patches'. It has strained small rings, and hollows about 5 Å deep. Its two silanols are a vicinal pair, with no hydrogen bond. One top Si is strongly flattened, and may be unusually reactive.", "The energies here count from a higher, metastable form."], "lower_product_from_another_start": {"about": "So in r²SCAN+rVV10 the whole adsorbate is at best metastable. The barrier to this wasn't calculated and may be high, and other products may lie lower.", "binding": "It is split into C4H13N2Si (bonded to the surface's O) and C2H6N (bonded to the surface's Si). Within the adsorbate 1 Si–N bond opened. Within the slab 1 Si–O bond opened."}, "in_r²SCAN+rVV10": {"geometry": {"about": "A bond here is a distance within 0.4 Å of the sum of two covalent radii, or 0.3 Å with H.", "binding": "1 of its N is bonded to 1 Si of the surface.", "bonds_to_the_surface": {"adsorbate N (which had bonds to 2 C and 1 Si) to surface Si (which had bonds to 4 O)": {"ang": [1.95], "bond_index_ICOBI": [0.53]}}, "height_of_its_lowest_C_over_the_outermost_O_ang": -0.11, "its_most_changed_bonds_free_and_adsorbed_ang": {"Si–N": [[1.713, 1.864], [1.718, 1.691], [1.716, 1.705]], "C–N": [[1.448, 1.514], [1.446, 1.494], [1.447, 1.462], [1.445, 1.452]], "Si–H": [[1.49, 1.463]]}, "angles_free_and_adsorbed_deg": {"at its bonded N": [[113.1, 120.3, 124.8], [102.1, 105.6, 108.8]]}, "largest_move_in_the_slab_but_for_H_ang": {"O": 0.31}, "shortest_distance_to_its_periodic_images_ang": 6.0}, "parts_of_the_energy_eV": {"straining_the_slab": 1.28, "straining_the_adsorbate": 0.62, "between_its_periodic_images_without_the_slab": 0.0, "joining_the_two_in_those_shapes": -3.63}, "rVV10's_term_within_the_whole_eV": -0.63, "bader_charges_e": {"net_on_the_adsorbate's_atoms": 0.1, "at_its_closest_bonds_before_and_after": {"adsorbate N (which had bonds to 2 C and 1 Si)": [-1.54, -1.57], "surface Si (which had bonds to 4 O)": [3.31, 3.31]}}, "dipole_of_the_free_adsorbate_debye": 0.69, "shift_of_the_vacuum_level_on_adsorption_eV": -1.28, "other_relaxed_structures": [{"binding": "No atom of it is within bonding distance of the surface. It accepts 1 hydrogen bond.", "energy_from_the_same_zero_eV": -1.07}], "structure": {"about": "In Å, from the slab's nearest atom, with z along the outward normal.", "cell_ang": [[12.048, 0.0, 0.0], [-0.184, 12.041, 0.0], [0.0, 0.0, 31.0]], "adsorbate": ["Si 0.27 -4.92 0.29", "H 0.49 -6.18 -0.42", "C -2.17 -5.91 0.44", "N -1.55 -4.58 0.08", "C -1.99 -3.62 1.14", "H -1.77 -6.23 1.41", "H -1.94 -6.64 -0.32", "H -3.25 -5.79 0.51", "H -1.56 -2.64 0.97", "H -1.68 -4.01 2.11", "H -3.07 -3.53 1.12", "C 0.76 -2.23 -0.52", "N 1.17 -3.58 -0.24", "C 2.61 -3.67 -0.02", "H -0.31 -2.15 -0.72", "H 1.27 -1.85 -1.41", "H 1.04 -1.57 0.31", "H 3.15 -3.31 -0.90", "H 2.91 -4.70 0.16", "H 2.92 -3.07 0.84", "C 0.93 -4.27 2.91", "N 0.63 -5.28 1.91", "C 0.70 -6.64 2.42", "H 0.91 -3.28 2.46", "H 1.93 -4.44 3.33", "H 0.22 -4.29 3.74", "H -0.05 -6.83 3.19", "H 0.55 -7.36 1.61", "H 1.69 -6.84 2.86"], "nearest_atoms_of_the_slab": ["H 0.00 0.00 0.00", "Si -2.17 -4.16 -1.73", "O -1.21 -5.52 -2.26", "O -3.71 -4.95 -1.71", "O -1.22 -3.18 -2.74", "O -2.88 -2.67 -1.19", "O 0.47 0.82 -0.17", "O 0.65 -8.77 -0.87", "O 0.95 -7.16 -2.82", "O 3.47 -5.01 -2.93", "Si 1.83 -8.06 -1.82", "O 3.09 -7.08 -1.31", "O 2.21 -0.01 -3.49", "O 2.57 -2.68 -3.92", "Si -0.06 -5.96 -3.32", "O 5.48 -5.49 -1.29", "O 0.22 -1.54 -4.27", "Si 4.25 -6.21 -2.16", "Si 1.81 -1.32 -4.41", "Si 2.48 -4.32 -4.02", "Si -4.21 -1.87 -1.58", "Si -5.31 -4.56 -1.89", "O -5.42 -3.01 -1.29", "Si -1.13 -2.43 -4.15", "O 0.95 -4.75 -3.73", "O 0.14 1.48 -2.79", "O -4.08 -9.77 -0.66", "O -3.94 -0.34 -0.97"]}}, "orbital_levels_from_the_vacuum_eV": {"about": "A thin slab's edges differ from a thick crystal's, and may be those of either face. An empty level within 1.2 eV of the vacuum is left out.", "r²SCAN+rVV10": {"clean_slab_over_the_whole_zone": {"highest_filled": -8.0, "lowest_empty": -2.19}, "free_adsorbate": {"highest_filled": -4.91}, "with_the_adsorbate_on_the_mesh": {"highest_filled": -5.33, "shares_of_those_on_the_adsorbate": [0.98]}}, "HSE06": {"clean_slab_over_the_whole_zone": {"highest_filled": -8.93, "lowest_empty": -2.01}, "free_adsorbate": {"highest_filled": -5.6}, "with_the_adsorbate_on_the_mesh": {"highest_filled": -5.99, "shares_of_those_on_the_adsorbate": [0.98]}}}, "runs_below": "They are those on the slab with its adsorbate, and any that ran out of memory. The references' had like inputs, and are left out with their warnings. The first steps were stopped after six on purpose, which the DFT code can call a failure.", "run_times": ["relaxations with a learned potential, and not DFT (124 atoms): 53 s on one shared H100.", "search for poses with the learned potential PET-MAD-S 1.6.0 and D3 (124 atoms): 1,842 s on 16 vCPUs (AMD EPYC).", "r²SCAN+rVV10 first steps from several poses in the DFT code, 4 runs (124 atoms): 151 to 318 s each on 8 vCPUs (AMD EPYC).", "r²SCAN+rVV10 relaxation, 7 runs (124 atoms): 130 to 603 s each on 8 vCPUs (AMD EPYC, Intel Xeon).", "r²SCAN+rVV10 single point, 4 runs (124 atoms): 104 to 184 s each on 8 vCPUs (AMD EPYC, Intel Xeon).", "rev-vdW-DF2 and RPBE single points, 2 runs (124 atoms): 42 to 48 s each on 8 vCPUs (AMD EPYC).", "HSE06 single point, 2 runs (124 atoms): 277 to 571 s each on 8 vCPUs (AMD EPYC, Intel Xeon).", "run in the DFT code that needed more memory, 2 runs: 313 to 316 s each on 8 vCPUs (AMD EPYC).", "ωB97M-V single point, 2 runs (124 atoms): 319 to 364 s each on 16 vCPUs (AMD EPYC)."]}